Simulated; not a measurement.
{"formula": "MnF2", "space_group": "P4_2/mnm", "property": "sound speeds, the Debye temperature, and rough estimates of the thermal conductivity", "method": {"name": "Christoffel's equation for sound, starting from the crystal as relaxed in OFR2", "program": "VASP 6.6.1", "run_in": "OFR2", "by_quantity": ["Debye temperature, longitudinal speed of sound, transverse speed of sound: OFR2, from the elastic constants"], "in_general": "The elastic constants, from strained cells in the ground state's own method, give the speeds and the Debye temperature. Cahill's model gives the conductivity of a glass, and Slack's formula a rough one for the crystal, with no scattering calculated and the anharmonicity guessed from Poisson's ratio. In our test on 51 measured crystals, with r²SCAN's elastic constants, Slack's was typically off by a factor of 2.6, either way. The ground state's own program gives the stresses. Our own scripts fit the elastic constants to them, and apply the published formulas."}, "values": {"longitudinal_sound_speed_of_a_polycrystal_in_km/s": 5.72, "shear_sound_speed_of_a_polycrystal_in_km/s": 2.55, "Debye_mean_of_the_sound_speeds_in_km/s": 2.77, "highest_sound_speed_in_any_direction_in_km/s": 6.45, "lowest_sound_speed_in_any_direction_in_km/s": 1.41, "acoustic_impedance_of_a_polycrystal_in_MRayl": 23.0, "Debye_temperature_from_the_elastic_constants_in_K": 353, "least_lattice_thermal_conductivity_at_300_K_by_Cahill's_model_in_W/(m_K)": 0.96, "lattice_thermal_conductivity_at_300_K_by_Slack's_formula_in_W/(m_K)": 1.7}, "structure": {"cell": {"a": 4.838, "c": 3.281}, "sites": [["Mn", "2a", 0, 0, 0], ["F", "4f", 0.3037, 0.3037, 0]], "relaxed_in": "OFR2", "starting_structure": "a measured one from the Crystallography Open Database"}, "notes_on_the_results": {"notes": ["Sound, from the elastic constants by VASP's OFR2: in a polycrystal 5.72 km/s lengthwise and 2.55 in shear, from a bulk modulus of 96.6 GPa, a shear modulus of 26.0 GPa and a density of 4.02 g/cm³. Its acoustic impedance is 23.0 MRayl.", "The three waves' speeds in km/s are 5.14, 4.15 and 2.51 along a; 6.35, 2.51 and 2.51 along c. Over all directions they range from 1.41 to 6.45.", "Debye temperature: 353 K, from a mean speed of 2.77 km/s, which is over the single crystal's directions and weights the slowest waves most.", "Cahill's model gives 0.96 W/(m K) at 300 K for the conductivity that its lattice would have as a glass, which is roughly the least that it could have.", "Slack's formula gives 1.7 W/(m K) at 300 K, for 6 atoms in the primitive cell and a Grüneisen parameter of 2.37, which is only guessed from Poisson's ratio, 0.38. No scattering of phonons was calculated."]}, "run_times": {"this_calculation": ["The learned potential PET-OMat, finite-difference Hessian to precondition DFT's relaxation, 5 runs (6 atoms): 9 to 11 s each on 4 vCPUs (Intel Xeon), summing to 49 s.", "VASP, OFR2 relaxation in a fixed cell for the elastic constants, 5 runs (6 atoms, 216 k-points, spin-polarised, 3 steps): 2.8 to 5.7 min each on 16 vCPUs, summing to 19 min.", "Together these used 5.1 vCPU-hours."]}}